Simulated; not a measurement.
{"series": "Ions by the loss of Cl from IrOₙCl2, in the gas", "what_changes": "the number of O ligands, n", "about": "These values are gathered from the members' own records, and the series may have further members that aren't given here. A pair of members is compared in the methods that have both. The methods disagree on it if two put it in opposite orders, each by more than any stated margin, and it's otherwise too close to tell if one is within that margin. Signs are counted likewise. A percentage is null where the mean size is within the margin. Agreement between methods doesn't show that they're right.", "quantities": [{"quantity": "the threshold at 0 K of dissociative attachment, with the electron on what is lost, in eV", "methods_and_checks": ["A threshold is the least energy that an electron has to bring for the parts at rest, with no barrier or resonance calculated, and a negative one means that the step gives out energy. Single points in PySCF, in a triple-zeta basis with diffuse functions (quadruple zeta for CCSD(T)), on ωB97X-D3(BJ) structures, with a shared spin–orbit shift and, unless the value is vertical, zero-point energy. A member may never have been made. Each ion has the lowest form that any start reached. Other isomers weren't searched for, and may lie lower. Thresholds of attachment aren't checked against measurements."], "members": [{"member": "e⁻ + IrCl2 → IrCl + Cl⁻", "ωB97M-V": 0.33, "PBE0-D3(BJ)": 0.5, "r²SCAN-D4": 0.61, "B2GP-PLYP-D3(BJ)": 0.4, "CCSD(T)": 0.44}, {"member": "e⁻ + IrOCl2 → IrOCl + Cl⁻", "note": "In the reference determinant of CCSD(T), IrOCl is a mixture of spins (⟨S²⟩ is 0.26, against 0.00 for a pure singlet), which makes CCSD(T) less sure.", "ωB97M-V": -0.61, "PBE0-D3(BJ)": -0.34, "r²SCAN-D4": -0.28, "B2GP-PLYP-D3(BJ)": -0.61, "CCSD(T)": -0.76}, {"member": "e⁻ + IrO2Cl2 → IrO2Cl + Cl⁻", "note": "In the reference determinant of B2GP-PLYP-D3(BJ), IrO2Cl2 is a mixture of spins (⟨S²⟩ is 0.96, against 0.75 for a pure doublet), which makes B2GP-PLYP-D3(BJ) less sure.", "ωB97M-V": -2.27, "PBE0-D3(BJ)": -2.01, "r²SCAN-D4": -1.87, "B2GP-PLYP-D3(BJ)": -2.6, "CCSD(T)": -2.41}], "agreement": {"margin": 0.05, "all methods": {"on_each_member's_sign": {"agree": 3, "disagree": 0}, "on_each_pair's_order": {"agree": 3, "disagree": 0}}, "PBE0-D3(BJ) against ωB97M-V": {"on_each_member's_sign": {"agree": 3, "disagree": 0}, "on_each_pair's_order": {"agree": 3, "disagree": 0}, "mean_difference": 0.233, "mean_absolute_difference_as_percent_of_the_mean_size": 21.8, "mean_absolute_difference_in_changes_between_members_as_percent_of_their_mean_size": 3.8}, "r²SCAN-D4 against ωB97M-V": {"on_each_member's_sign": {"agree": 3, "disagree": 0}, "on_each_pair's_order": {"agree": 3, "disagree": 0}, "mean_difference": 0.337, "mean_absolute_difference_as_percent_of_the_mean_size": 31.5, "mean_absolute_difference_in_changes_between_members_as_percent_of_their_mean_size": 4.6}, "B2GP-PLYP-D3(BJ) against ωB97M-V": {"on_each_member's_sign": {"agree": 3, "disagree": 0}, "on_each_pair's_order": {"agree": 3, "disagree": 0}, "mean_difference": -0.0867, "mean_absolute_difference_as_percent_of_the_mean_size": 12.5, "mean_absolute_difference_in_changes_between_members_as_percent_of_their_mean_size": 15.4}, "CCSD(T) against ωB97M-V": {"on_each_member's_sign": {"agree": 3, "disagree": 0}, "on_each_pair's_order": {"agree": 3, "disagree": 0}, "mean_difference": -0.06, "mean_absolute_difference_as_percent_of_the_mean_size": 12.5, "mean_absolute_difference_in_changes_between_members_as_percent_of_their_mean_size": 10.0}}}, {"quantity": "the threshold at 0 K of dissociative ionisation, in eV", "methods_and_checks": ["A threshold is the least energy that an electron has to bring for the parts at rest, with no barrier or resonance calculated, and a negative one means that the step gives out energy. Single points in PySCF, in a triple-zeta basis with diffuse functions (quadruple zeta for CCSD(T)), on ωB97X-D3(BJ) structures, with a shared spin–orbit shift and, unless the value is vertical, zero-point energy. A member may never have been made. Each ion has the lowest form that any start reached. Other isomers weren't searched for, and may lie lower. The check that follows covers only the members that are marked as within it. On 16 measured thresholds of dissociative ionisation (of halomethanes, three hydrides and three carbonyls), ωB97M-V is off by a mean of 0.25 eV (2.1%), which passes the limit of 3% that was set beforehand, as do its trends."], "members": [{"member": "e⁻ + IrCl2 → IrCl⁺ + Cl + 2 e⁻", "ωB97M-V": 12.94, "PBE0-D3(BJ)": 12.98, "r²SCAN-D4": 13.23, "B2GP-PLYP-D3(BJ)": 13.0, "CCSD(T)": 12.99}, {"member": "e⁻ + IrOCl2 → IrOCl⁺ + Cl + 2 e⁻", "note": "In the reference determinant of B2GP-PLYP-D3(BJ), IrOCl⁺ is a mixture of spins (⟨S²⟩ is 0.99, against 0.75 for a pure doublet), which makes B2GP-PLYP-D3(BJ) less sure.", "ωB97M-V": 13.05, "PBE0-D3(BJ)": 13.15, "r²SCAN-D4": 13.24, "B2GP-PLYP-D3(BJ)": 13.09, "CCSD(T)": 12.91}, {"member": "e⁻ + IrO2Cl2 → IrO2Cl⁺ + Cl + 2 e⁻", "note": "In the reference determinant of B2GP-PLYP-D3(BJ), IrO2Cl2 is a mixture of spins (⟨S²⟩ is 0.96, against 0.75 for a pure doublet), which makes B2GP-PLYP-D3(BJ) less sure. In the reference determinant of B2GP-PLYP-D3(BJ), IrO2Cl⁺ is a mixture of spins (⟨S²⟩ is 0.91, against 0.75 for a pure doublet), which makes B2GP-PLYP-D3(BJ) less sure.", "ωB97M-V": 11.83, "PBE0-D3(BJ)": 11.84, "r²SCAN-D4": 11.77, "B2GP-PLYP-D3(BJ)": 11.74, "CCSD(T)": 11.52}], "agreement": {"margin": 0.05, "all methods": {"on_each_member's_sign": {"agree": 3, "disagree": 0}, "on_each_pair's_order": {"agree": 2, "disagree": 1}}, "PBE0-D3(BJ) against ωB97M-V": {"on_each_member's_sign": {"agree": 3, "disagree": 0}, "on_each_pair's_order": {"agree": 3, "disagree": 0}, "mean_difference": 0.05, "mean_absolute_difference_as_percent_of_the_mean_size": 0.4, "mean_absolute_difference_in_changes_between_members_as_percent_of_their_mean_size": 7.4}, "r²SCAN-D4 against ωB97M-V": {"on_each_member's_sign": {"agree": 3, "disagree": 0}, "on_each_pair's_order": {"agree": 2, "disagree": 0, "too_close_to_tell": 1}, "mean_difference": 0.14, "mean_absolute_difference_as_percent_of_the_mean_size": 1.4, "mean_absolute_difference_in_changes_between_members_as_percent_of_their_mean_size": 28.7}, "B2GP-PLYP-D3(BJ) against ωB97M-V": {"on_each_member's_sign": {"agree": 3, "disagree": 0}, "on_each_pair's_order": {"agree": 3, "disagree": 0}, "mean_difference": 0.00333, "mean_absolute_difference_as_percent_of_the_mean_size": 0.5, "mean_absolute_difference_in_changes_between_members_as_percent_of_their_mean_size": 12.3}, "CCSD(T) against ωB97M-V": {"on_each_member's_sign": {"agree": 3, "disagree": 0}, "on_each_pair's_order": {"agree": 2, "disagree": 1}, "mean_difference": -0.133, "mean_absolute_difference_as_percent_of_the_mean_size": 1.3, "mean_absolute_difference_in_changes_between_members_as_percent_of_their_mean_size": 29.5}}}, {"quantity": "the threshold at 0 K of dissociative attachment, with the electron on what remains, in eV", "methods_and_checks": ["A threshold is the least energy that an electron has to bring for the parts at rest, with no barrier or resonance calculated, and a negative one means that the step gives out energy. Single points in PySCF, in a triple-zeta basis with diffuse functions (quadruple zeta for CCSD(T)), on ωB97X-D3(BJ) structures, with a shared spin–orbit shift and, unless the value is vertical, zero-point energy. A member may never have been made. Each ion has the lowest form that any start reached. Other isomers weren't searched for, and may lie lower. Thresholds of attachment aren't checked against measurements."], "members": [{"member": "e⁻ + IrCl2 → IrCl⁻ + Cl", "note": "The doublet of IrCl⁻ lies too close to its quartet to be sure of its spin.", "ωB97M-V": 2.16, "PBE0-D3(BJ)": 2.18, "r²SCAN-D4": 2.24, "B2GP-PLYP-D3(BJ)": 2.03, "CCSD(T)": 1.97}, {"member": "e⁻ + IrOCl2 → IrOCl⁻ + Cl", "note": "The quartet of IrOCl⁻ lies too close to its doublet to be sure of its spin. In the reference determinant of B2GP-PLYP-D3(BJ), IrOCl⁻ is a mixture of spins (⟨S²⟩ is 1.02, against 0.75 for a pure doublet), which makes B2GP-PLYP-D3(BJ) less sure.", "ωB97M-V": 0.29, "PBE0-D3(BJ)": 0.52, "r²SCAN-D4": 0.69, "B2GP-PLYP-D3(BJ)": 0.47, "CCSD(T)": 0.17}, {"member": "e⁻ + IrO2Cl2 → IrO2Cl⁻ + Cl", "note": "In the reference determinant of B2GP-PLYP-D3(BJ), IrO2Cl2 is a mixture of spins (⟨S²⟩ is 0.96, against 0.75 for a pure doublet), which makes B2GP-PLYP-D3(BJ) less sure.", "ωB97M-V": -1.46, "PBE0-D3(BJ)": -1.16, "r²SCAN-D4": -0.85, "B2GP-PLYP-D3(BJ)": -1.47, "CCSD(T)": -1.4}], "agreement": {"margin": 0.05, "all methods": {"on_each_member's_sign": {"agree": 3, "disagree": 0}, "on_each_pair's_order": {"agree": 3, "disagree": 0}}, "PBE0-D3(BJ) against ωB97M-V": {"on_each_member's_sign": {"agree": 3, "disagree": 0}, "on_each_pair's_order": {"agree": 3, "disagree": 0}, "mean_difference": 0.183, "mean_absolute_difference_as_percent_of_the_mean_size": 14.1, "mean_absolute_difference_in_changes_between_members_as_percent_of_their_mean_size": 7.7}, "r²SCAN-D4 against ωB97M-V": {"on_each_member's_sign": {"agree": 3, "disagree": 0}, "on_each_pair's_order": {"agree": 3, "disagree": 0}, "mean_difference": 0.363, "mean_absolute_difference_as_percent_of_the_mean_size": 27.9, "mean_absolute_difference_in_changes_between_members_as_percent_of_their_mean_size": 14.6}, "B2GP-PLYP-D3(BJ) against ωB97M-V": {"on_each_member's_sign": {"agree": 3, "disagree": 0}, "on_each_pair's_order": {"agree": 3, "disagree": 0}, "mean_difference": 0.0133, "mean_absolute_difference_as_percent_of_the_mean_size": 8.2, "mean_absolute_difference_in_changes_between_members_as_percent_of_their_mean_size": 8.6}, "CCSD(T) against ωB97M-V": {"on_each_member's_sign": {"agree": 3, "disagree": 0}, "on_each_pair's_order": {"agree": 3, "disagree": 0}, "mean_difference": -0.0833, "mean_absolute_difference_as_percent_of_the_mean_size": 9.5, "mean_absolute_difference_in_changes_between_members_as_percent_of_their_mean_size": 6.9}}}]}